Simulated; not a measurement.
{"formula": "BaS3", "space_group": "P-42_1m", "property": "point defect", "of": {"defect": "Cl on S's site", "site": ["S", "4e", 0.1797, 0.6797, 0.4775]}, "method": {"name": "HSE06 supercell at one k-point, with the atoms held where r²SCAN+rVV10 left them after a search in PBEsol, and corrected for its size", "program": "VASP 6.6.1, with our DFT code for the band gap and the permittivities, and pydefect 0.10.1 for the correction", "known_error": "Twenty donors' levels were 0.13 eV from measured ones on average, but the eight deeper than 0.1 eV were 0.3 off and the worst 1.2; it binds localised holes less deeply than our study in r²SCAN, by up to 2 eV in the widest gaps."}, "notes": ["Charges from +1 to −1 were calculated, in a supercell of 48 atoms whose images lie 9.7 Å apart. There, at one mean-value k-point, away from Γ, VASP relaxed eleven defect structures with PBEsol, and then, with r²SCAN+rVV10, the best at each charge that the defect held. A relaxation stops, often at its first step in the second functional, once it is predicted to gain under 4 meV more in the first or 8 meV in the second, and that gain is counted. One that runs out of steps may have up to 50 meV left. The size correction (after Kumagai and Oba) uses a static permittivity of 10.1 to 11.8 by axis. Of two sites it is on the one that is lowest at a charge of +1, by 1.04 eV in PBEsol. Its other charges were started only there, and on another site its levels may differ.", "Only the nearest neighbours are listed, so longer bonds may be left out.", "The remaining notes are on the crystal's structure and ground state.", "The gap in r²SCAN+rVV10 is typically 20 to 30% too narrow, by our tests."], "caution": "Some of these results are doubtful; see the notes after them.", "values": {"host_band_gap_eV": 2.47, "stable_charges": [1, 0, -1], "transition_levels": [{"charges": "+1/0", "above_valence_band_eV": 0.47, "below_conduction_band_eV": 2.0}, {"charges": "0/-1", "above_valence_band_eV": 1.08, "below_conduction_band_eV": 1.39}]}, "structure": {"cell": {"a": 6.874, "c": 4.16}, "sites": [["Ba", "2a", 0, 0, 0], ["S", "2c", 0, 0.5, 0.2069], ["S", "4e", 0.1797, 0.6797, 0.4775]], "relaxed_in": "r²SCAN+rVV10", "starting_structure": "a calculated one from the Materials Project"}, "ground_state": {"method": "r²SCAN+rVV10", "program": "our DFT code", "energy_above_hull_meV_per_atom": 0, "magnetic_order": "none"}, "notes_on_the_results": {"notes": ["VASP then ran HSE06 on four of the defect's structures and on the perfect cell, with the atoms held. Those are the states that were stable in r²SCAN or might become so, and the hybrid hasn't tested any other charge. The valence-band top is the perfect cell's highest level, moved by r²SCAN's step from its k-point to the true top, and the gap of 2.5 eV is HSE06's by our DFT code.", "As the Fermi level rises through the gap, the defect's charge goes from +1 to 0, then −1. (+1/0) lies 0.47 eV above the valence-band top and 2.00 eV below the conduction-band bottom. (0/−1) lies 1.08 eV above the valence-band top and 1.39 eV below the conduction-band bottom.", "Counting from the valence-band top, the study from r²SCAN+rVV10's energies, in the same gap, has (+1/0) unsettled at 0.36 eV; (0/−1) at 1.18 eV. That study's energy at a charge of 0 isn't plain r²SCAN's, whose self-interaction tends to spread a carrier. The trapped hole's energy is taken from its orbital, as calculated in the same structure without that carrier.", "At a charge of +1, it has 2 S at 2.88 to 3.39 Å and 4 Ba at 3.20 to 3.26 Å, where S had 2 S at 2.08 to 3.38 Å and 4 Ba at 3.21 to 3.33 Å, and one S atom has moved 0.8 Å away from the defect's site. At a charge of 0, with one unpaired electron and 77% of the atoms' spin on two S, it has 5 S at 2.94 to 3.45 Å and 4 Ba at 3.16 to 3.22 Å, where S had 5 S at 2.08 to 3.58 Å and 4 Ba at 3.21 to 3.33 Å, and lies 0.3 Å off the site. At a charge of −1, it has 4 Ba at 3.06 to 3.26 Å and 8 S at 3.08 to 3.70 Å, where S had 7 S at 2.08 to 3.58 Å and 2 Ba at 3.21 Å, and lies 0.5 Å off the site.", "With self-interaction taken out, the study in r²SCAN traps a hole 1.18 eV from the valence-band top, at a charge of 0. Methods can differ by half an eV or more on such a carrier, even on one structure.", "HSE06 often makes so wide a gap too narrow, by a few tenths of an eV or, in the widest, by over 2 eV, so levels may lie further from one edge or both than is given, and one just inside the true gap may be missed.", "The remaining notes are on the crystal's structure and ground state.", "Learned potentials relaxed some other structures of this formula and put them higher, and DFT didn't calculate them, so one may still be lower."]}, "run_times": {"this_property": ["Our DFT code, r²SCAN single point, 2 runs (8 atoms): 5 s (48 k-points) and 9 s (192 k-points) on 4 vCPUs (AMD EPYC).", "Our DFT code, r²SCAN single point with band energies, 4 runs (8 atoms): from 6 s (48 k-points, bands at 5 k-points) to 11 s (48 k-points, bands at 54 k-points) on 4 vCPUs (AMD EPYC), summing to 32 s.", "Our DFT code, HSE06 single point with band energies (8 atoms, 54 k-points, bands at 1 k-point): 25 s on 16 vCPUs (AMD EPYC).", "Our DFT code, r²SCAN DFPT Γ-point phonons, permittivity and Born charges with their ground state (8 atoms, 72 k-points, further k-points of its own for the field's response): 16 s on 16 vCPUs (AMD EPYC).", "pydefect, finite-size charge corrections, 25 runs: 2 to 4 s each on 4 vCPUs, summing to 66 s.", "Its runs, timed or not, include those on the perfect crystal, and the semilocal search for the defect's structures."]}}